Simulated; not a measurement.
{"formula": "BaSr2TcO6", "space_group": "Pc", "property": "relaxed structure and formation energy", "method": {"name": "r²SCAN", "program": "dft", "known_error": "On oxides and halides in our tests, it missed measured formation enthalpies by 0.07 eV per atom and volumes by 1% on average. Its competing phases and elements may have used any of our builds. Put on one zero, their energies agreed within 0.13 meV per atom in nine of ten, but about one magnetic run in fifty ended in another state."}, "notes": ["A learned potential took the relaxation's first steps, and DFT finished it. No distortion of lower symmetry was looked for, except any that an order of spins or orbitals brings, so the crystal may be unstable against one.", "The hull is built from a list of measured and predicted phases of these elements, in the same method. Most of those were relaxed by a learned potential and then loosely by DFT, which in a few left the potential's cell as it was.", "In our tests the cohesive energies of 22 transition metals missed by 0.4 eV per atom on average, and a compound carries its elements' errors in proportion.", "The density takes Tc's mass number as 98.", "A label such as Sr1 counts that element's sites, in the structure's order.", "The formation energy is relative to bcc Ba, fcc Sr (ferromagnetic in r²SCAN, unlike the real metal; the moments lower that metal by about 8 meV per Sr atom), hcp Tc and O₂ molecules.", "Our list of phases has no other structure of this formula, so none was compared.", "Technetium has no stable isotope, so this crystal is radioactive.", "Without a U, r²SCAN can turn an insulating oxide or halide with moments into a metal.", "r²SCAN can give a metal moments that are too large, or that the real one lacks, and can choose the wrong order."], "caution": "Some of these results are doubtful; see the notes after them.", "values": {"formation_energy_eV_per_atom": -2.568, "energy_above_hull_meV_per_atom": 19, "cohesive_energy_eV_per_atom": 5.46, "band_gap_eV": 0.0, "states_at_fermi_level_per_eV_per_atom": 0.11, "unenhanced_sommerfeld_coefficient_mJ_per_K2_per_mol_of_atoms": 0.26, "density_g_per_cm3": 5.56, "volume_Å3_per_atom": 15.13, "magnetic_order": "ferromagnetic", "kind_of_order_is_decided_in_this_method": false, "net_moment_μB_per_formula_unit": 1.0, "dimensions_of_bonding": 3, "is_polar": true, "nearest_neighbours_Å": {"Tc–O": 1.88, "Sr–O": 2.41, "Ba–O": 2.62}, "neighbours": {"Ba": "11 O at 2.62 to 3.39 Å [1 more O at 3.56 Å]", "Sr1": "6 O at 2.41 to 2.45 Å [SrO₆ octahedron, angles 83 to 96°]", "Sr2": "8 O at 2.53 to 3.00 Å [2 more O at 3.51 to 3.56 Å]", "Tc": "6 O at 1.88 to 1.97 Å [TcO₆ octahedron, angles 85 to 96°]", "O1": "1 Tc at 1.94 Å, 2 Sr at 2.42 and 2.53 Å and 2 Ba at 2.81 and 3.34 Å", "O2": "1 Tc at 1.93 Å, 2 Sr at 2.42 and 2.55 Å and 1 Ba at 2.63 Å", "O3 and O5": "1 Tc at 1.88 to 1.93 Å, 2 Sr at 2.43 to 2.58 Å and 2 Ba at 2.97 to 3.05 Å", "O4 and O6": "1 Tc at 1.89 to 1.97 Å, 3 Sr (1 at 2.41 to 2.45 and 2 at 2.73 to 3.00 Å) and 1 Ba at 2.62 to 2.71 Å"}, "shortest_distances_of_other_pairs_Å": {"Sr–Tc": 3.43, "Sr–Sr": 3.49, "Ba–Sr": 3.52, "Ba–Tc": 3.55}, "lowest_mixture_of_other_formulas": [{"formula": "Ba2SrTcO6", "space_group": "P2_1/c", "share_of_atoms": 0.5, "formation_energy_eV_per_atom": -2.583, "structure_is_by_analogy": true}, {"formula": "Sr11Tc4O24", "space_group": "I4_1/a", "share_of_atoms": 0.39, "formation_energy_eV_per_atom": -2.546, "structure_is_by_analogy": true}, {"formula": "Sr2TcO4", "space_group": "I4/mmm", "share_of_atoms": 0.07, "formation_energy_eV_per_atom": -2.622, "structure_is_from": "the Materials Project"}, {"formula": "SrO", "space_group": "Fm-3m", "share_of_atoms": 0.04, "formation_energy_eV_per_atom": -2.976, "structure_is_from": "the Materials Project"}], "energy_above_that_mixture_meV_per_atom": 19}, "structure": {"cell": {"a": 5.937, "b": 6.026, "c": 10.253, "beta": 124.43}, "sites": [["Ba", "2a", 0, 0.2275, 0], ["Sr", "2a", 0.2547, 0.2389, 0.7505], ["Sr", "2a", 0.5177, 0.304, 0.5032], ["Tc", "2a", 0.7569, 0.2489, 0.2535], ["O", "2a", 0.0706, 0.2275, 0.4711], ["O", "2a", 0.4691, 0.2811, 0.0322], ["O", "2a", 0.54, 0.0813, 0.2972], ["O", "2a", 0.6062, 0.4938, 0.7978], ["O", "2a", 0.8682, 0.017, 0.7003], ["O", "2a", 0.9714, 0.4441, 0.2219]], "relaxed_in": "r²SCAN", "before_relaxation": {"source": "a calculated one from the Open Quantum Materials Database", "space_group": "Pc", "cell": {"a": 5.939, "b": 6.059, "c": 10.286, "beta": 124.74}, "sites": [["Ba", "2a", 0, 0.2215, 0], ["Sr", "2a", 0.2547, 0.2397, 0.7486], ["Sr", "2a", 0.5171, 0.3043, 0.4989], ["Tc", "2a", 0.7572, 0.2508, 0.2515], ["O", "2a", 0.0726, 0.2274, 0.4698], ["O", "2a", 0.4671, 0.2823, 0.0288], ["O", "2a", 0.5371, 0.079, 0.2981], ["O", "2a", 0.6098, 0.4915, 0.7938], ["O", "2a", 0.8668, 0.017, 0.6977], ["O", "2a", 0.9789, 0.4443, 0.2168]]}}, "notes_on_the_results": {"notes": ["The states at the Fermi level are averaged over about 0.1 eV. Its bands overlap so little that this average may be what gives it most of them, so they and the Sommerfeld coefficient are only rough.", "Through its 11 O, Ba shares faces with 6 Sr and 3 Tc, edges with 3 Sr and 1 Tc, and corners with 10 Ba and 1 Sr. Through its 6 O, Sr1 shares faces with 3 Ba and 1 Sr, edges with 1 Ba and 2 Sr, and corners with 1 Sr (Sr–O–Sr 103°) and 6 Tc. Through its 8 O, Sr2 shares faces with 3 Ba, 1 Sr and 1 Tc, edges with 2 Ba, 2 Sr and 2 Tc, and corners with 1 Ba, 5 Sr and 1 Tc. Through its 6 O, Tc shares faces with 3 Ba and 1 Sr, edges with 1 Ba and 2 Sr, and corners with 7 Sr.", "The magnetic order is undecided, since the lowest states are too close to rank with confidence.", "The gap depends on the order: in r²SCAN and on the same k-points, another state, with opposed spins and no net moment, has a gap of 0.20 eV.", "Any gap is under 0.05 eV, as the valence and conduction bands touch or nearly do. They are at most 0.03 eV apart."]}, "run_times": {"relaxation_and_ground_state": ["The learned potential PET-MAD, first guess at the structure, which DFT may not use (20 atoms): 11 s on 4 vCPUs (Intel Xeon).", "r²SCAN single point (20 atoms, 36 k-points, spin-polarised): 68 s on 4 vCPUs (Intel Xeon).", "r²SCAN single point, 23 runs: from 9 s (20 atoms, 100 k-points, spin-polarised, light settings) to 3.4 min (40 atoms, 144 k-points, spin-polarised) on 16 vCPUs, summing to 24 min.", "r²SCAN relaxation, 2 runs (spin-polarised): 36 s (40 atoms, 32 k-points, 8 steps) and 44 s (20 atoms, 140 k-points, 9 steps) on 16 vCPUs (AMD EPYC).", "r²SCAN single point with band energies, 3 runs (20 atoms, 288 k-points, spin-polarised): from 31 s (bands at 15 k-points) to 2.8 min (bands at 225 k-points) on 16 vCPUs, summing to 3.9 min.", "Together these used 7.9 vCPU-hours."]}}